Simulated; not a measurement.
{"formula": "La7BCl12", "space_group": "R-3", "property": "band gap", "method": {"name": "HSE06, without phonons or spin–orbit coupling", "program": "dft", "known_error": "In our tests HSE06 left no gap in two magnets that are measured to have one of about 1 eV or more."}, "notes": ["The calculation keeps the crystal's symmetry, so it could miss a gap that needs orbitals or charges to order, or atoms to pair.", "The remaining notes are on the crystal's structure and ground state.", "Without a U, r²SCAN+rVV10 can turn an insulating oxide or halide with moments into a metal.", "r²SCAN+rVV10 can give a metal moments that are too large, or that the real one lacks, and can choose the wrong order."], "caution": "Some of these results are doubtful; see the notes after them.", "structure": {"cell": {"a": 14.642, "c": 9.816}, "sites": [["La", "3a", 0, 0, 0], ["La", "18f", 0.0407, 0.1662, 0.3375], ["B", "3b", 0, 0, 0.5], ["Cl", "18f", 0.0265, 0.584, 0.1636], ["Cl", "18f", 0.046, 0.1853, 0.8455]], "relaxed_in": "r²SCAN+rVV10", "starting_structure": "a calculated one from the Alexandria database"}, "values": {"band_gap_eV": 0.0, "sizes_of_the_largest_moments_within_atomic_spheres_μB": {"La": 0.17, "B": 0.13}}, "ground_state": {"method": "r²SCAN+rVV10", "program": "dft", "energy_above_hull_meV_per_atom": 64, "band_gap_eV": 0.0, "magnetic_order": "ferromagnetic"}, "notes_on_the_results": {"notes": ["It isn't counted as a half-metal in HSE06: the minority spin has a gap of 0.97 eV, but the Fermi level lies at or beyond its upper edge.", "HSE06's run for the gap ends with other moments than the ground state's: the net moment per formula unit goes from 2.00 to 3.28 μB."]}, "run_times": {"this_property": ["HSE06 single point with band energies (20 atoms, 3×3×3 k-mesh, bands at 9 k-points, spin-polarised): 4.0 min on 16 vCPUs (Intel Xeon)."]}}